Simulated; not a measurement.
{"formula": "Sr2HfTcO6", "space_group": "Fm-3m", "property": "magnetic ground state among collinear orders", "method": {"name": "r²SCAN", "program": "dft", "known_error": "On insulators without a U in our tests, it told rightly whether a magnet has a net moment or is an antiferromagnet in 124 of 135, missed measured ordered moments by 0.4 μB on average, and gave an order to 9 of 22 that really have none. Its competing phases and elements may have used any of our builds. Put on one zero, their energies agreed within 0.13 meV per atom in nine of ten, but about one magnetic run in fifty ended in another state."}, "notes": ["The moments are spins alone, and a site's is that within a sphere whose radius is about 0.4 of its atom's shortest bond. That holds only a third to three quarters of a 4d or 5d ion's spin.", "The values with spin–orbit coupling rest on a further run, with no atom moved and the spins started along c. All the others leave it out."], "caution": "Some of these results are doubtful; see the notes after them.", "structure": {"cell": {"a": 8.082}, "sites": [["Sr", "8c", 0.25, 0.25, 0.25], ["Hf", "4a", 0, 0, 0], ["Tc", "4b", 0.5, 0.5, 0.5], ["O", "24e", 0.2536, 0, 0]], "relaxed_in": "r²SCAN", "starting_structure": "a calculated one from the Alexandria database"}, "values": {"magnetic_order": "antiferromagnetic", "kind_of_order_is_decided_in_this_method": true, "net_moment_μB_per_formula_unit": 0.0, "site_moments_μB": {"Tc": [1.62, -1.62], "O": [0.06, -0.06]}, "with_spin_orbit": {"sizes_of_spin_moments_μB": {"Tc": 1.62}}, "without_it_on_the_same_k_points": {"sizes_of_spin_moments_μB": {"Tc": 1.62}}, "list_of_orders": [{"order": "the ground state's order (spins opposed in 2/3 of the Tc–Tc pairs at 5.72 Å)", "energy_meV_per_magnetic_atom": -76}, {"order": "spins opposed in half of the Tc–Tc pairs at 5.72 Å", "energy_meV_per_magnetic_atom": -60}, {"order": "parallel spins", "energy_meV_per_magnetic_atom": 0}, {"order": "no moments", "energy_meV_per_magnetic_atom": 1057}]}, "ground_state": {"method": "r²SCAN", "program": "dft", "energy_above_hull_meV_per_atom": 20}, "notes_on_the_results": {"notes": ["By their coarse meshes of k-points, the list's energies can be several meV off.", "Spins are opposed in 2/3 of the Tc–Tc pairs at 5.71 Å and in none at 8.08 Å. The spins form alternating (100) layers, 4.0 Å apart.", "This is the lowest state found from four collinear starts. The list's distances and energies, per Tc, are from rougher runs with fewer k-points, on the structure relaxed from parallel spins. With the two compared states relaxed and with the full k-points, this state lies 76 meV per Tc below parallel spins. In the list, the state at +1057 is a metal.", "Without a U, the gap in r²SCAN of a compound with moments on an open d shell can be several times too narrow."]}}